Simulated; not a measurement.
{"formula": "CsNaHgSe", "space_group": "P4/nmm", "property": "electric field gradients and quadrupole couplings", "method": {"name": "r²SCAN+rVV10", "program": "dft", "known_error": "These runs use's own PAW data, which differ from the ground state's."}, "notes": ["The gradients are for atoms at rest. Vzz is the tensor's principal value of largest size. A coupling is the size of eQVzz/h, for the isotope's tabulated quadrupole moment Q (Stone, IAEA, INDC(NDS)-0833, 2021).", "Spin–orbit coupling is left out, which can move the gradients at and beside Hg. In our tests it moved some heavy elements' by next to nothing, and Bi's in Bi₂Se₃ by over half.", "We haven't compared a gradient at Hg with measurement, so the known error doesn't cover it.", "The remaining notes are on the crystal's structure and ground state.", "With spin–orbit coupling a gap in r²SCAN+rVV10 is usually too narrow, so it needn't be nearer the real one than the gap without."], "caution": "The crystal's structure or ground state is in some doubt; see the notes after the results.", "values": {"sites": {"Cs": {"Vzz_1e21_V_per_m2": 12.0, "asymmetry": 0.0, "isotope": "133Cs", "quadrupole_coupling_size_MHz": 0.994, "highest_NQR_line_MHz": 0.213}, "Na": {"Vzz_1e21_V_per_m2": 0.162, "asymmetry": 0.0, "isotope": "23Na", "quadrupole_coupling_size_MHz": 0.407, "highest_NQR_line_MHz": 0.204}, "Hg": {"Vzz_1e21_V_per_m2": 7.57, "asymmetry": 0.0, "Vzz_axis": "along c", "isotope": "201Hg", "quadrupole_coupling_size_MHz": 70.8, "highest_NQR_line_MHz": 35.4}, "Se": {"Vzz_1e21_V_per_m2": 7.12, "asymmetry": 0.0}}}, "structure": {"origin_choice": 2, "cell": {"a": 4.812, "c": 11.62}, "sites": [["Cs", "2c", 0.25, 0.25, 0.2475], ["Na", "2a", 0.75, 0.25, 0], ["Hg", "2b", 0.75, 0.25, 0.5], ["Se", "2c", 0.25, 0.25, 0.8586]], "relaxed_in": "r²SCAN+rVV10", "starting_structure": "a calculated one from the Alexandria database"}, "ground_state": {"method": "r²SCAN+rVV10", "program": "dft", "energy_above_hull_meV_per_atom": 99, "magnetic_order": "none"}, "notes_on_the_results": {"notes": ["The remaining notes are on the crystal's structure and ground state.", "In r²SCAN+rVV10, a gap as narrow as this crystal's is often half the real one, or less.", "Spin–orbit coupling takes the ground state's density of states at the Fermi level from 0.00 to 0.08 per eV per atom."]}, "run_times": {"this_property": ["r²SCAN+rVV10 single point with electric field gradients (8 atoms, 144 k-points): 47 s on 4 vCPUs (Intel Xeon)."]}}